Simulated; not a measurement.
{"formula": "YbAs", "space_group": "Fm-3m", "property": "relaxed structure and ground state", "method": {"name": "RPBE", "program": "dft", "in_general": "The crystal is relaxed with density functional theory in a plane-wave PAW code, using RPBE, a GGA functional, with spin. DFT starts from a learned potential's guess (PET-MAD or PET-OMat) where that lies near the starting structure, and from the starting structure too where the guess goes far. A few collinear magnetic orders are tried wherever a moment survives, and the relaxation keeps the starting symmetry unless such an order lowers it. All this is at 0 K, for perfectly ordered crystals, without zero-point energy, spin–orbit coupling, a Hubbard U or long-range dispersion forces."}, "notes": ["Yb's 4f electrons are in the valence. Functionals often place such levels poorly, and we haven't tested RPBE on them."], "structure": {"cell": {"a": 5.884}, "sites": [["Yb", "4a", 0, 0, 0], ["As", "4b", 0.5, 0.5, 0.5]], "relaxed_in": "RPBE", "starting_structure": "a measured one from the Crystallography Open Database", "before_relaxation": {"space_group": "Fm-3m", "cell": {"a": 5.698}, "sites": [["Yb", "4a", 0, 0, 0], ["As", "4b", 0.5, 0.5, 0.5]]}}, "values": {"volume_Å3_per_atom": 25.47, "density_g_per_cm3": 8.08, "formation_energy_eV_per_atom": -1.045, "band_gap_eV": 0.0, "magnetic_order": "none"}, "measured": ["Measured at an unlisted temperature: a = 5.698 Å (Wyckoff, Crystal Structures, volume 1, 1963; COD 9008770). The relaxed volume is 10.1% larger."], "notes_on_the_results": {"notes": ["Relaxed YbAs: space group Fm-3m, 2 atoms in the primitive cell, 25.47 Å³ per atom, 8.08 g/cm³", "Neighbours: Yb has 6 As at 2.94 Å [YbAs₆ octahedron]. As has 6 Yb at 2.94 Å.", "Formation energy: −1.045 eV per atom, from fcc Yb (space group Fm-3m) and grey As (space group R-3m).", "Magnetism: no moments. No lower state came from starting with parallel or opposed spins.", "Band gap (RPBE): none, so it is a metal. The density of states at the Fermi level, averaged over about 0.1 eV, is 1.66 per eV per atom."]}, "run_times": {"this_calculation": ["RPBE single point, 7 runs: from 1 s (2 atoms, 10×10×10 k-mesh, light settings) to 7 s (4 atoms, 500 k-points, spin-polarised, light settings) on 4 vCPUs (AMD EPYC), summing to 27 s.", "RPBE relaxation, 2 runs (2 atoms): 7 s (12×12×12 k-mesh, 5 steps) and 7 s (16×16×16 k-mesh, 3 steps) on 4 vCPUs (AMD EPYC).", "RPBE single point with band energies (2 atoms, 1,024 k-points, bands at 145 k-points): 2 s on 4 vCPUs (AMD EPYC).", "Together these used 2.9 vCPU-minutes."]}}